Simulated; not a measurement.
{"formula": "Ba3GdInS6", "space_group": "R-3c", "property": "Mössbauer parameters", "of": {"nucleus": "155Gd"}, "method": {"name": "r²SCAN+rVV10", "program": "dft", "known_error": "In our tests its isomer shifts missed 17 measured ones by 0.02 mm/s on average, of a range of 0.7."}, "notes": ["The parameters are for atoms at rest. Velocities are for the γ ray of 86.5 keV. The coupling is eQVzz, for the ground level's tabulated quadrupole moment Q of +1270 mb (Stone, IAEA, INDC(NDS)-0833, 2021).", "The isomer shift is against a source in SmPd₃, from the density at the nucleus by a straight line that is fitted to the measured shifts of 17 sites. Thirteen of those sites are in closely related silicides, and none is in an oxide. In our tests on three metals, Vzz was 0.4 to 1.6 times the measured one.", "Spin–orbit coupling is left out, which can move the gradients at and beside Gd and In. In our tests it moved some heavy elements' by next to nothing, and Bi's in Bi₂Se₃ by over half.", "The gradients are those of the magnetic state, whose order, uneven filling of the orbitals or slight distortion can give a site a gradient or an asymmetry that the structure's symmetry forbids.", "The remaining notes are on the crystal's structure and ground state.", "The gap in r²SCAN+rVV10 is typically 20 to 30% too narrow, by our tests.", "r²SCAN+rVV10 can choose the wrong magnetic order, or give one to a crystal that really has none."], "caution": "The crystal's structure or ground state is in some doubt; see the notes after the results.", "values": {"sites": {"Gd": {"isomer_shift_mm_per_s": 0.51, "quadrupole_coupling_mm_per_s": -6.11, "Vzz_1e21_V_per_m2": -13.9, "asymmetry": 0, "Vzz_axis": "along c"}}}, "structure": {"cell": {"a": 12.107, "c": 13.84}, "sites": [["Ba", "18e", 0.3805, 0, 0.25], ["Gd", "6a", 0, 0, 0.25], ["In", "6b", 0, 0, 0], ["S", "36f", 0.0274, 0.1841, 0.3836]], "relaxed_in": "r²SCAN+rVV10", "starting_structure": "a measured one from the Crystallography Open Database"}, "ground_state": {"method": "r²SCAN+rVV10", "program": "dft", "energy_above_hull_meV_per_atom": 0, "magnetic_order": "ferromagnetic", "kind_of_order_is_decided_in_this_method": false}, "notes_on_the_results": {"notes": ["No hyperfine field is given, since in our tests at Eu and Gd its contact part was 3 to 8 times the whole measured field.", "The remaining notes are on the crystal's structure and ground state.", "The magnetic order is undecided, since the lowest states are too close to rank with confidence."]}, "run_times": {"this_property": ["r²SCAN+rVV10 single point with electric field gradients (22 atoms, 80 k-points, spin-polarised): 42 s on 16 vCPUs (AMD EPYC)."]}}